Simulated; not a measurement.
{"capacitor": "A film of tetragonal (P4mm) PbTiO₃ (001), 17 cation planes thick, ending in PbO, at −2% strain, between Pt(001) electrodes", "model": "It's a periodic stack at 0 K, which starts as one domain with abrupt, coherent interfaces, though the search may move their outermost anions. One slab of the electrode joins the film's top to the next image's bottom, which shorts the capacitor. The cell's area is 14.4 Å², each plane has 1 of the film's cations, and the electrodes are strained onto it. The strain is biaxial, and counted from the stress-free polar bulk. Below, the bulk is a crystal that is held at the film's lattice in the plane, and relaxed across it. All but three planes at each face of the film move sideways as one, so in its middle the octahedra can't tilt, nor the film polarise in its plane. Each electrode is centred on the fourfold axis of a simple perovskite's cell, and the stack is held to whatever symmetry it has.", "method": "Plane-wave PAW DFT in VASP 6.6.1 at 520 eV, with 6 irreducible k-points, Gaussian smearing of 0.15 eV and no spin. For each face the learned potential PET-MAD proposed structures, from the registries that keep a simple perovskite's fourfold axis, at one orientation of the electrode. The whole stack's atoms and its third cell vector were then relaxed in r²SCAN+rVV10, with PET-MAD proposing the steps. Every other method is a single point on that structure. A barrier is the distance from the Fermi level to the film's band edge, extrapolated to its outermost cations along the straight line of the electrostatic potential at its middle's atoms, whose slope is the field. In a polar (001) fluorite that line is fitted with a tail from each face, which falls to 31% a plane, so its field is the one that the middle would have without the faces' distortions. r²SCAN+rVV10's edges are those of a crystal that repeats the film's middle, on a Γ-centred mesh and without spin–orbit coupling. Each other method's edges are those, moved by its difference from r²SCAN+rVV10 in the bulk. r²SCAN+rVV10, PBEsol, LDA and RPBE, whose gaps are too small, are each self-consistent in the whole stack, as is TASK, whose gap is wider. The values with HSE06's edges keep r²SCAN+rVV10's potential and Fermi level in the stack. HSE06's shift of the bulk's edges is calculated with the PAW file Pb_d, and everything else with Pb_d_GW. The polarisation is the Berry phase of the crystal that repeats the middle, and the displacement field adds the electrons' response to the film's field, by PBEsol's optical permittivity. A layer's offset is null where it lacks a fifth or more of the bulk's anions. A contact is a pair within 1.2 times the sum of its covalent radii, and isn't a bond where anions lie between two metals.", "known_errors": "These ideal interfaces miss our marks against measured ones, which are rough, oxidised and full of defects. Our 52 barriers with HSE06's edges are a mean of 0.6 eV (28%) off, counting three that we couldn't calculate as wholly wrong, and their changes between electrodes 0.47 eV (94%), with 71% of signs right. In GaN the Fermi level always came out too near the valence band, by up to 1.2 eV. In our own tests, HSE06 in the whole stack differed from its edges alone by a mean of 0.15 eV, and by up to 0.7 (25%). An electrode twice as thick moved two stacks' barriers by up to 0.07 eV (3%), and Quantum ESPRESSO matched VASP's PBEsol barriers to a mean of 0.01 eV (under 1%). The barriers' changes on switching also miss our mark. Eight are a mean of 0.7 eV (130%) from measured ones, which is worse than guessing no change. SrRuO₃'s screening length on BaTiO₃ is 2.1 and 3.4 times two measured ones. An electrode twice as thick moved two stacks' changes by 0.05 eV (14 and 10%). Faces of nearly the same energy can have very different barriers, and the search can miss a lower one. Between HfO₂, Hf₀.₅Zr₀.₅O₂ and ZrO₂ on one electrode, beyond the usual shift between those films, 30% of the barriers differed by over 0.25 eV (14% of their mean), and the worst by 2.5 eV, which can reverse the change on switching. So such a difference may come from the face that was found, and not from the film or electrode.", "numerical_checks": "The relaxation took 9 DFT points, and left a largest force of 0.027 eV/Å. A single point with spin ended with no moment over 0.05 µB. A finer k-mesh moves PBEsol's barriers by up to 0.038 eV (2.2% of its gap), and the voltage across the film from -0.594 to -0.620 V (by 4%).", "the_film's_bulk": {"lattice": "held at the film's in the plane", "atoms_in_its_cell": 5, "that_cell's_r²SCAN+rVV10_edges_A": [3.801, 3.801, 4.436], "angles_deg": [90.0, 90.0, 90.0], "gaps_eV": {"r²SCAN+rVV10": 2.09, "PBEsol": 1.73, "LDA": 1.67, "RPBE": 1.82, "TASK": 2.6, "HSE06": 3.0}, "the_polar_phase's_r²SCAN+rVV10_polarisation_across_the_film_uC_per_cm2": 110.5, "its_PBEsol_optical_permittivity": 6.44}, "the_electrodes": {"crystal": "fcc Pt", "face": "Pt(001)", "r²SCAN+rVV10_bulk_a_b_c_A": [3.935, 3.935, 3.935], "principal_strains_to_fit_the_film_percent": [-3.4, -3.4], "atomic_planes": 5, "atoms_in_its_first_plane": {"Pt": 2}}, "on_switching": {"about": "The downward state is the upward one inverted. Each electrode keeps one registry in both polarities, but its bonding can change. The effective screening length is ε₀ times the barrier's change over the displacement field's, and is negative where that bonding outweighs the imperfect screening.", "either_electrode": {"electron_barrier_with_the_polarisation_pointing_away_less_towards_it_eV": {"r²SCAN+rVV10": 0.66, "PBEsol": 0.59, "LDA": 0.62, "RPBE": 0.64, "TASK": 0.83, "the_methods_agree_in_sign": "yes", "PBEsol_on_a_finer_k-mesh": 0.62}, "r²SCAN+rVV10_effective_screening_length_A": 0.028}}, "polarised_upwards": {"outcome": "It stays polar, with 96% of the bulk's polarisation across its middle.", "between_the_outermost_cation_planes_A": 35.31, "barriers_at_the_bottom_and_top_eV": {"HSE06's edges on r²SCAN+rVV10's line-up": {"for_electrons": [2.11, 1.45], "for_holes": [0.89, 1.54]}, "r²SCAN+rVV10": {"for_electrons": [1.55, 0.9], "for_holes": [0.53, 1.18]}, "PBEsol": {"for_electrons": [1.32, 0.73], "for_holes": [0.41, 1.0]}, "LDA": {"for_electrons": [1.27, 0.65], "for_holes": [0.4, 1.02]}, "RPBE": {"for_electrons": [1.36, 0.73], "for_holes": [0.45, 1.09]}, "TASK": {"for_electrons": [1.88, 1.05], "for_holes": [0.71, 1.54]}, "PBEsol_on_a_finer_k-mesh": {"for_electrons": [1.36, 0.74], "for_holes": [0.37, 0.99]}}, "upward_field_in_the_film_MV_per_cm": {"r²SCAN+rVV10": -1.9, "PBEsol": -1.7, "LDA": -1.7, "RPBE": -1.8, "TASK": -2.4}, "r²SCAN+rVV10_in_the_middle": {"upward_polarisation_of_its_structure_at_no_field_uC_per_cm2": 106.4, "upward_displacement_field_uC_per_cm2": 105.4, "strain_across_the_film_percent": -0.6}, "r²SCAN+rVV10_cation_planes_from_the_bottom": {"height_A": [0.0, 2.06, 4.41, 6.46, 8.82, 10.88, 13.23, 15.29, 17.64, 19.69, 22.05, 24.1, 26.45, 28.5, 30.87, 32.92, 35.31], "cations'_offset_above_their_layer's_anions_A": [0.53, 0.42, 0.59, 0.43, 0.6, 0.43, 0.6, 0.43, 0.59, 0.43, 0.59, 0.43, 0.59, 0.43, 0.6, 0.44, 0.61], "that_offset_in_the_bulk_A": [0.63, 0.45, 0.63, 0.45, 0.63, 0.45, 0.63, 0.45, 0.63, 0.45, 0.63, 0.45, 0.63, 0.45, 0.63, 0.45, 0.63], "states_at_the_Fermi_level_per_eV_and_cation": [0.16, 0.032, 0.0049, 0.00089, 0.00013, 2.4e-05, 6.2e-06, 9.7e-07, 7.1e-07, 4.4e-07, 4.4e-06, 1e-05, 6.8e-05, 0.0003, 0.0017, 0.0085, 0.063], "cations'_mean_Bader_charge_e": [1.46, 2.27, 1.43, 2.27, 1.43, 2.27, 1.43, 2.27, 1.43, 2.27, 1.43, 2.27, 1.43, 2.27, 1.43, 2.28, 1.12]}, "r²SCAN+rVV10_interfaces": {"bottom": {"outermost_cations_to_the_electrode's_first_plane_A": 2.65, "that_plane's_buckling_A": 0.32, "outermost_non-metals'_heights_beyond_those_cations_A": {"O": [0.53]}, "contacts_from_the_film_to_the_electrode": [{"pair": "O–Pt", "per_nm2": 6.9, "shortest_and_mean_A": [1.97, 1.97]}, {"pair": "Pb–Pt", "per_nm2": 6.9, "shortest_and_mean_A": [2.81, 2.81]}], "Bader_charge_of_the_electrode's_nearer_half_e_per_nm2": 1.01, "outermost_non-metals'_mean_Bader_charges_e": {"O": -1.02}, "search": "Of 4 structures relaxed on PET-MAD, no other was distinct and low enough to try in DFT."}, "top": {"outermost_cations_to_the_electrode's_first_plane_A": 2.7, "that_plane's_buckling_A": 0.12, "outermost_non-metals'_heights_beyond_those_cations_A": {"O": [-0.61]}, "contacts_from_the_film_to_the_electrode": [{"pair": "Pb–Pt", "per_nm2": 6.9, "shortest_and_mean_A": [2.64, 2.64]}], "Bader_charge_of_the_electrode's_nearer_half_e_per_nm2": -2.42, "outermost_non-metals'_mean_Bader_charges_e": {"O": -1.16}, "search": "Of 4 structures relaxed on PET-MAD, no other was distinct and low enough to try in DFT."}}, "r²SCAN+rVV10_structure": {"formula": "Pb9O25Ti8Pt10", "cell_A": [[3.801, 0.0, 0.0], [0.0, 3.801, 0.0], [0.0, 0.0, 48.96]], "atoms_x_y_z_A": "Pt 1.90 0.00 -4.75; Pt 0.00 1.90 -4.75; Pt 0.00 0.00 -2.81; Pt 1.90 1.90 -2.50; O 1.90 1.90 -0.53; Pb 0.00 0.00 0.00; O 1.90 0.00 1.63; O 0.00 1.90 1.63; Ti 1.90 1.90 2.06; O 1.90 1.90 3.82; Pb 0.00 0.00 4.41; O 1.90 0.00 6.03; O 0.00 1.90 6.03; Ti 1.90 1.90 6.46; O 1.90 1.90 8.23; Pb 0.00 0.00 8.82; O 1.90 0.00 10.44; O 0.00 1.90 10.44; Ti 1.90 1.90 10.88; O 1.90 1.90 12.64; Pb 0.00 0.00 13.23; O 1.90 0.00 14.85; O 0.00 1.90 14.85; Ti 1.90 1.90 15.29; O 1.90 1.90 17.05; Pb 0.00 0.00 17.64; O 1.90 0.00 19.26; O 0.00 1.90 19.26; Ti 1.90 1.90 19.69; O 1.90 1.90 21.45; Pb 0.00 0.00 22.05; O 1.90 0.00 23.67; O 0.00 1.90 23.67; Ti 1.90 1.90 24.10; O 1.90 1.90 25.86; Pb 0.00 0.00 26.45; O 1.90 0.00 28.07; O 0.00 1.90 28.07; Ti 1.90 1.90 28.50; O 1.90 1.90 30.27; Pb 0.00 0.00 30.87; O 1.90 0.00 32.49; O 0.00 1.90 32.49; Ti 1.90 1.90 32.92; O 1.90 1.90 34.70; Pb 0.00 0.00 35.31; Pt 0.00 0.00 37.95; Pt 1.90 1.90 38.07; Pt 1.90 0.00 40.06; Pt 0.00 1.90 40.06; Pt 1.90 1.90 42.07; Pt 0.00 0.00 42.20"}}, "run_times": ["r²SCAN+rVV10 relaxation of the film's bulk crystal in VASP, 2 runs (5 atoms): 415 to 538 s each on 32 vCPUs (AMD EPYC).", "r²SCAN+rVV10, PBEsol, LDA, RPBE, TASK band edges of the film's bulk crystal in VASP (5 atoms): 76 s on 32 vCPUs (AMD EPYC).", "r²SCAN+rVV10, HSE06 band edges of the film's bulk crystal in VASP (5 atoms): 550 s on 32 vCPUs (AMD EPYC).", "r²SCAN+rVV10 Berry phases and PBEsol optical permittivity of the film's bulk crystal in VASP (5 atoms): 615 s on 32 vCPUs (Intel Xeon).", "r²SCAN+rVV10 relaxation of an electrode's bulk crystal in VASP (4 atoms): 309 s on 16 vCPUs (AMD EPYC).", "search for an interface's structure with the learned potential PET-MAD, 2 runs (27 atoms): 22 to 24 s each on 8 vCPUs (AMD EPYC).", "first relaxation of a capacitor with the learned potential PET-MAD (52 atoms): 13 s on 8 vCPUs (AMD EPYC).", "r²SCAN+rVV10 relaxation of a capacitor in VASP, with steps from PET-MAD (52 atoms): 2,338 s on 32 vCPUs (AMD EPYC).", "r²SCAN+rVV10 single point of a capacitor in VASP, with Bader charges by critic2 (52 atoms): 278 s on 32 vCPUs (AMD EPYC).", "PBEsol, LDA, RPBE single points of a capacitor in VASP (52 atoms): 238 s on 32 vCPUs (AMD EPYC).", "PBEsol single point of a capacitor in VASP (52 atoms): 254 s on 32 vCPUs (AMD EPYC).", "r²SCAN+rVV10 single point of a capacitor with spin in VASP (52 atoms): 799 s on 32 vCPUs (AMD EPYC).", "TASK single point of a capacitor in VASP (52 atoms): 398 s on 32 vCPUs (Intel Xeon).", "r²SCAN+rVV10 band edges and Berry phase of a crystal that repeats the film's middle in VASP (5 atoms): 202 s on 32 vCPUs (Intel Xeon)."]}